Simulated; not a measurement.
{"formula": "LaMn3Rh4O12", "space_group": "Im-3", "property": "magnetocrystalline anisotropy and orbital moments", "method": {"name": "r²SCAN with spin–orbit coupling, by second variation with a local stand-in for r²SCAN's exchange–correlation kernel in the spins' response", "program": "dft", "known_error": "Our tests hardly cover such a crystal, and so don't give its error."}, "notes": ["In the calculated order, spins are opposed in all of the Mn–Mn pairs at 3.77 Å and in none at 5.33 Å. The real crystal's pattern can be another.", "Spin–orbit coupling is added to the collinear state by second variation. In r²SCAN the spin moments within atomic spheres are Mn ±3.29 μB. This calculation leaves out the U, so its moments and gap differ from the ground state's. Without spin–orbit coupling, and on a rough k-mesh, the gap is about 0.9 eV.", "The crystal and its order are cubic, so to second order in the coupling no direction is favoured. The fourth-order constant that is left isn't calculated.", "Orbital moments are means over a site's atoms, within atomic spheres, in second variation, and positive where parallel to the atom's spin.", "The finest k-mesh has 32 points, with 230 empty bands and a smearing of 0.05 eV.", "The remaining notes are on the crystal's structure and ground state.", "In our tests on oxides, the gap in r²SCAN with a U missed measured ones by 0.5 eV on average, and was about as often too wide as too narrow.", "r²SCAN+U can choose the wrong magnetic order, or give one to a crystal that really has none."], "caution": "Some of these results are doubtful; see the notes after them.", "values": {"anisotropy_constant_MJ_per_m3": null, "orbital_moments_μB": {"spins along a": {"Mn": -0.005}}}, "structure": {"cell": {"a": 7.531}, "sites": [["La", "2a", 0, 0, 0], ["Mn", "6b", 0, 0.5, 0.5], ["Rh", "8c", 0.25, 0.25, 0.25], ["O", "24g", 0, 0.1722, 0.3127]], "relaxed_in": "r²SCAN+U (U = 1.7 eV on Mn)", "starting_structure": "a calculated one from the Open Quantum Materials Database"}, "ground_state": {"method": "r²SCAN+U", "program": "dft", "energy_above_hull_meV_per_atom": 0, "magnetic_order": "antiferromagnetic"}, "notes_on_the_results": {"notes": ["These values may be far off, even in sign, since it is an insulator whose Mn has 4 of one spin's d orbitals, and none of the other's, over 80% full."]}, "run_times": {"this_property": ["r²SCAN single point with force-theorem magnetic anisotropy (40 atoms, 32 k-points, spin-polarised): 45 s on 16 vCPUs (AMD EPYC)."]}}